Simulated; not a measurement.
{"formula": "InGa2N3", "space_group": "Cmc2_1", "property": "piezoelectric response", "method": {"name": "r²SCAN, from the Berry phases and stresses of strained cells, the Born charges and the vibrations at Γ, at 0 K", "program": "dft", "known_error": "In our tests of r²SCAN on three crystals like wurtzite, d₃₃ was 2 to 20% from the measured one, and a soft crystal's coefficients, or those whose electrons' and atoms' parts largely cancel, can be much further off."}, "notes": ["The coefficients are the independent ones of one domain, in Voigt's notation, with x along a and y in the plane of a and b. e is for a held strain, and d for a free crystal.", "The remaining notes are on the crystal's structure and ground state.", "The gap in r²SCAN is typically 20 to 30% too narrow, by our tests."], "values": {"largest_longitudinal_e_C_per_m2": 1.07, "largest_longitudinal_d_pC_per_N": 4.7, "largest_shear_d_pC_per_N": 6.4, "size_of_hydrostatic_d_pC_per_N": 0.2, "largest_longitudinal_g_mV_m_per_N": 41.0, "largest_thickness_coupling_k2_percent": 3.2, "largest_shear_thickness_coupling_k2_percent": 4.0, "largest_clamped_film_e31f_C_per_m2": 0.85, "largest_harvesting_figure_GPa": 6.5, "e_C_per_m2": {"e15": 0.37, "e24": 0.32, "e31": 0.52, "e32": 0.5, "e33": -1.07}, "d_pC_per_N": {"d15": 4.6, "d24": 3.9, "d31": 2.3, "d32": 2.2, "d33": -4.7}, "elastic_constants_GPa": {"C11": 310, "C12": 128, "C13": 98.5, "C22": 308, "C23": 98.3, "C33": 324, "C44": 81.9, "C55": 78.9, "C66": 89.4}}, "structure": {"cell": {"a": 9.919, "b": 5.72, "c": 5.335}, "sites": [["In", "4a", 0, 0.1751, 0], ["Ga", "8b", 0.1705, 0.3366, 0.4968], ["N", "4a", 0, 0.1926, 0.5935], ["N", "8b", 0.1804, 0.3467, 0.1304]], "relaxed_in": "r²SCAN", "starting_structure": "a calculated one from the Materials Project"}, "ground_state": {"method": "r²SCAN", "program": "dft", "energy_above_hull_meV_per_atom": 12, "magnetic_order": "none"}, "notes_on_the_results": {"notes": ["The longitudinal e is largest in size along c, at −1.07 C/m². Of that, +0.82 comes from the electrons with the atoms held, and −1.89 from the atoms' shifts, to which the vibration at 478 cm⁻¹ (89% N, by kinetic energy) gives −1.41.", "A plate's most nearly longitudinal thickness vibration has a coupling k² of up to 3.2%, with the plate's normal along c. Along it, the static permittivity with the cell held is 12.0, and the stiffness against stretching is 324 GPa. A shear thickness vibration's k² is up to 4.0%, with the normal along (x, y, z) = (0.55, 0.00, 0.83). Its motion is along (x, y, z) = (0.88, 0.00, −0.48), with an e of 0.66 C/m² in size and a stiffness at zero field of 104 GPa. The static permittivity along that normal is 11.6.", "In a film that its substrate holds in the plane, the transverse coefficient e₃₁,f, which is the charge on its faces for a stretch in the plane, is up to 0.85 C/m² in size, with the film's normal along c. With that normal, e₃₁,f is +0.85 C/m² for a stretch along (x, y, z) = (1.00, 0.00, 0.00), against +0.83 for one across that. Of the +0.85, −0.65 comes from the electrons with the atoms held, and +1.50 from the atoms' shifts, to which the vibration at 478 cm⁻¹ (89% N, by kinetic energy) gives +0.85. The harvesting figure e₃₁,f²/ε is up to 6.5 GPa, with the normal along c, where the film's relative permittivity is 12.4.", "In size, the largest longitudinal d is 4.7 pC/N, along c. The largest voltage coefficient g of a plate with electrodes on its faces, which is d over the free crystal's permittivity, both along its normal, is 41.0 mV m/N, along c. The largest shear coefficient of any cut is 6.4 pC/N in size, with the field along (x, y, z) = (0.52, 0.00, 0.86), and the shear in a plane that contains the field. The hydrostatic coefficient, which is the polarisation that an equal pressure on all sides gives, is 0.2 pC/N in size. For a field along the polar axis, in whichever sense gives the larger result, the least of the three principal strain coefficients is −2.3 pC/N."]}, "run_times": {"this_property": ["r²SCAN DFPT Γ-point phonons, permittivity and Born charges with their ground state (12 atoms, 144 k-points, 576-point k-mesh for the density and further k-points of its own for the field's response): 6.2 min on 4 vCPUs (AMD EPYC).", "r²SCAN single point with Berry-phase polarisation, 7 runs (12 atoms, 6×6×6 k-mesh): 51 to 80 s each on 4 vCPUs (AMD EPYC), summing to 7.8 min.", "Together these used 56 vCPU-minutes."]}}